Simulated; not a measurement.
{"formula": "Ca5P8", "space_group": "C2/m", "property": "point defect", "of": {"defect": "Si on P's site", "site": ["P", "4i", 0.4475, 0, 0.3366]}, "method": {"name": "r²SCAN supercell at one k-point, searched from several starting structures in PBEsol, corrected for its size, and set against HSE06's band edges", "program": "VASP 6.6.1, with our DFT code for the band edges and the permittivity, and pydefect 0.10.1 for the correction", "known_error": "Twenty-four acceptors' levels were 0.26 eV from measured ones on average, and mostly too deep; formation energies were 0.5 eV off for Schottky and Frenkel pairs, nearly all in halides, and a like calculation of neutral oxygen vacancies was 0.8 eV off."}, "notes": ["Charges from +1 to −1 were calculated, in a supercell of 52 atoms whose images lie 10.9 Å apart. There, at one mean-value k-point, away from Γ, VASP relaxed nine defect structures with PBEsol, and then, with r²SCAN, the best at each charge that the defect held. A relaxation stops, often at its first step in the second functional, once it is predicted to gain under 4 meV more in the first or 8 meV in the second, and that gain is counted. One that runs out of steps may have up to 50 meV left. The size correction (after Kumagai and Oba) uses a static permittivity of 13.9 to 18.7 by axis. Of three sites it is on the one that is lowest at a charge of −1, by 2.49 and 2.51 eV in PBEsol. Its other charges were started only there, and on another site its levels may differ.", "Only the nearest neighbours are listed, so longer bonds may be left out.", "The remaining notes are on the crystal's structure and ground state.", "The gap in r²SCAN is typically 20 to 30% too narrow, by our tests."], "caution": "Some of these results are doubtful; see the notes after them.", "values": {"host_band_gap_eV": 1.88, "stable_charges": [1, -1], "further_charges_may_be_stable": true, "transition_levels": [{"charges": "+1/-1", "above_valence_band_eV": 0.17, "below_conduction_band_eV": 1.71}], "formation_energy_with_fermi_level_at_valence_band_top_eV": {"+1": 0.52, "-1": 0.87}, "formation_energy_with_fermi_level_in_mid_gap_eV": -0.07, "growth_for_these_energies": {"favours_the_defect": "most", "chemical_potentials_from_elements_at_0_K_eV": {"Si": -0.6, "P": -0.33}, "in_equilibrium_with": ["solid Ca₃Si₂P₄ from the Materials Project", "solid Ca₄SiP₄ from the Materials Project"]}}, "structure": {"cell": {"a": 6.911, "b": 11.901, "c": 7.487, "beta": 108.2}, "sites": [["Ca", "2a", 0, 0, 0], ["Ca", "4g", 0, 0.325, 0], ["Ca", "4h", 0, 0.1654, 0.5], ["P", "4i", 0.2784, 0, 0.7422], ["P", "4i", 0.4475, 0, 0.3366], ["P", "8j", 0.2315, 0.3476, 0.7401]], "relaxed_in": "r²SCAN", "starting_structure": "a calculated one from the Materials Project"}, "ground_state": {"method": "r²SCAN", "program": "our DFT code", "energy_above_hull_meV_per_atom": 0, "magnetic_order": "none"}, "notes_on_the_results": {"notes": ["Aligned by the mean electrostatic potential, HSE06's valence-band top lies 0.32 eV below r²SCAN's, and its conduction-band bottom 0.15 eV above r²SCAN's, whose gap is 1.41 eV with the supercell's settings. Unless it is said below, a deep level stays put while those edges move, so its depth changes by that edge's shift.", "The level (+1/−1) takes more than one electron at once, but there the charge 0 lies 0.04 eV higher with its hole self-trapped (and its self-interaction taken out), so near that a negative U isn't shown.", "At a charge of −1, it has 4 P at 2.22 to 2.32 Å, where P had 4 P at 2.15 to 2.32 Å. At a charge of +1, it has 3 P at 2.17 Å, where P had 4 P at 2.15 to 2.32 Å (of which 1 P is now 3.07 Å away), and lies 0.3 Å off the site.", "These further numbers aren't settled. The distortion that traps the hole costs 0.24 eV, so that its light would peak at 1.50 eV.", "With the Fermi level at the valence-band top, the formation energy is 0.73 eV at a charge of 0. By these runs that charge is never stable.", "With the Fermi level less than 1.01 eV below the conduction-band bottom its energy is below zero, so it would form until it had pushed the Fermi level back."]}, "run_times": {"this_property": ["Our DFT code, r²SCAN single point (13 atoms, 32 k-points): 10 s on 4 vCPUs (AMD EPYC).", "Our DFT code, HSE06 single point with band energies (13 atoms, 63 k-points, bands at 5 k-points): 3.4 min on 16 vCPUs (AMD EPYC).", "Our DFT code, r²SCAN single point with band energies (13 atoms, 63 k-points, bands at 4 k-points): 10 s on 4 vCPUs (AMD EPYC).", "Our DFT code, r²SCAN DFPT Γ-point phonons, permittivity and Born charges with their ground state (13 atoms, 84 k-points, further k-points of its own for the field's response): 61 s on 16 vCPUs (AMD EPYC).", "pydefect, finite-size charge corrections, 20 runs: 2 to 3 s each on 4 vCPUs, summing to 43 s.", "Its runs, timed or not, include those on the perfect crystal, and any on an element, but not those behind its hull of competing phases."]}}